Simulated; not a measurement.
{"material": "amorphous GaNbO₄ on 4H-SiC", "family": "amorphous insulators on GaN and silicon carbide", "design": {"channel": "4H-SiC", "host": "Nb", "guest": "Ga", "share": 0.5, "nitrogen": 0}, "what": "one periodic stack of amorphous GaNbO₄ and 4H-SiC(0001), with two interfaces", "formula": "Ga17Nb17C120H24O80Si120", "method": "Quenched from the melt with the learned potential PET-MAD, and partly relaxed in r²SCAN with the channel's inner planes held. The barriers use this stack's line-up, HSE06 edges for the channel, and dielectric-dependent PBE0 edges for the vibrating glass. The channel is two mirrored halves, whose backs are capped with hydrogen and face each other across a gap.", "check_against_measurements": {"summary": "Barriers for holes were compared with 18 photoemission values from three groups, mostly of simple oxides on GaN. A change of insulator within one group's values was 0.63 eV off, against 1.03 eV for predicting no change, but among the metal oxides alone it was hardly better than predicting no change. Barriers for electrons failed the same check (1.6 eV off, no better than no change), and oxynitrides, the interface's own dipole and the other properties are unchecked.", "properties": {"barrier for holes": {"bar": "missed, with an error in a change of 0.63 eV, where 0.5 was allowed and predicting no change gives 1.03", "least_change_taken_as_resolved": "0.65 eV"}}, "failed": {"barrier for electrons": "an error in a change of 1.63 eV, against a bar of 0.50 and 1.60 for predicting no change"}}, "known_limit": "Against 12 measured cases on GaN and SiC, ten of this method's conduction edges were within about 0.8 eV, as often high as low. MgO's was about 3 eV too low, and that of an oxide of Al and Ti 1.5 eV too high. So a change in the barrier for electrons between insulators was no better than predicting none.", "caveats": ["By our own rule, a cell is partly crystallised if its cations' strongest Bragg peak is over half a perfect crystal's. Glassy ones have 0.15 to 0.4 of it, and some lie between.", "The hybrid's gaps of these glasses can miss those of real films by about 2 eV either way. Silica's is 9.9 eV against a measured 8.9 (Afanas'ev and Stesmans, 2000), and MgO's barriers on GaN are 2.3 eV for holes and 0.1 for electrons, against a measured 1.2 and 2.8 (Supardan and colleagues, 2019)."], "quench_ps": 13.8, "partly_crystallised": false, "strongest_bragg_peak_of_the_cations": 0.237, "barriers_ev": {"electrons": -0.134, "holes": 2.628}, "r2scan_gap_at_one_k_point_ev": 1.654, "largest_force_left_ev_angstrom": 0.346, "structure_from_learned_potential": {"lattice_angstrom": [[9.228, 5.328, 0.0], [-9.228, 5.328, 0.0], [0.0, 0.0, 46.126]], "sites_fractional": [["Si", 1.0, 0.5043, 0.5946], ["Si", 0.1699, 0.8341, 0.5951], ["Si", 0.0027, 0.0047, 0.5953], ["Si", 0.1665, 0.3326, 0.5931], ["Si", 0.3298, 0.6612, 0.5935], ["Si", 0.3328, 0.165, 0.5946], ["Si", 0.499, 0.5029, 0.5941], ["Si", 0.6652, 0.8358, 0.5934], ["Si", 0.4992, 0.0025, 0.5944], ["Si", 0.6668, 0.3352, 0.5931], ["Si", 0.8284, 0.6678, 0.5948], ["Si", 0.8297, 0.1715, 0.5959], ["C", 0.1667, 0.6679, 0.5803], ["C", 0.3322, 0.0001, 0.5803], ["C", 0.1675, 0.167, 0.5802], ["C", 0.3327, 0.498, 0.5795], ["C", 0.4974, 0.8329, 0.5811], ["C", 0.4983, 0.3348, 0.5812], ["C", 0.6652, 0.6686, 0.58], ["C", 0.8339, 0.004, 0.582], ["C", 0.6654, 0.1677, 0.5798], ["C", 0.8333, 0.5042, 0.5806], ["C", 0.9995, 0.834, 0.5824], ["C", 0.9993, 0.3354, 0.5814], ["Si", 0.1666, 0.667, 0.5396], ["Si", 0.333, 0.9999, 0.5397], ["Si", 0.1669, 0.1665, 0.5395], ["Si", 0.3333, 0.4995, 0.5391], ["Si", 0.4993, 0.8333, 0.5398], ["Si", 0.4993, 0.3334, 0.5399], ["Si", 0.6664, 0.6667, 0.5394], ["Si", 0.8336, 0.0012, 0.5403], ["Si", 0.6666, 0.1667, 0.5396], ["Si", 0.8336, 0.5011, 0.5397], ["Si", 0.9999, 0.8333, 0.5404], ["Si", 0.9995, 0.3336, 0.5401], ["C", 0.1667, 0.5, 0.526], ["C", 0.3333, 0.8333, 0.526], ["C", 0.1667, 1.0, 0.526], ["C", 0.3333, 0.3333, 0.526], ["C", 0.5, 0.6667, 0.526], ["C", 0.5, 0.1667, 0.526], ["C", 0.6667, 0.5, 0.526], ["C", 0.8333, 0.8333, 0.526], ["C", 0.6667, 1.0, 0.526], ["C", 0.8333, 0.3333, 0.526], ["C", 0.0, 0.6667, 0.526], ["C", 0.0, 0.1667, 0.526], ["Si", 0.1667, 0.5, 0.4849], ["Si", 0.3333, 0.8333, 0.4849], ["Si", 0.1667, 1.0, 0.4849], ["Si", 0.3333, 0.3333, 0.4849], ["Si", 0.5, 0.6667, 0.4849], ["Si", 0.5, 0.1667, 0.4849], ["Si", 0.6667, 0.5, 0.4849], ["Si", 0.8333, 0.8333, 0.4849], ["Si", 0.6667, 1.0, 0.4849], ["Si", 0.8333, 0.3333, 0.4849], ["Si", 0.0, 0.6667, 0.4849], ["Si", 0.0, 0.1667, 0.4849], ["C", 0.1667, 0.6667, 0.4713], ["C", 0.3333, 0.0, 0.4713], ["C", 0.1667, 0.1667, 0.4713], ["C", 0.3333, 0.5, 0.4713], ["C", 0.5, 0.8333, 0.4713], ["C", 0.5, 0.3333, 0.4713], ["C", 0.6667, 0.6667, 0.4713], ["C", 0.8333, 0.0, 0.4713], ["C", 0.6667, 0.1667, 0.4713], ["C", 0.8333, 0.5, 0.4713], ["C", 0.0, 0.8333, 0.4713], ["C", 0.0, 0.3333, 0.4713], ["Si", 0.1667, 0.6667, 0.4303], ["Si", 0.3333, 0.0, 0.4303], ["Si", 0.1667, 0.1667, 0.4303], ["Si", 0.3333, 0.5, 0.4303], ["Si", 0.5, 0.8333, 0.4303], ["Si", 0.5, 0.3333, 0.4303], ["Si", 0.6667, 0.6667, 0.4303], ["Si", 0.8333, 0.0, 0.4303], ["Si", 0.6667, 0.1667, 0.4303], ["Si", 0.8333, 0.5, 0.4303], ["Si", 0.0, 0.8333, 0.4303], ["Si", 0.0, 0.3333, 0.4303], ["C", 1.0, 0.5, 0.4168], ["C", 0.1667, 0.8333, 0.4168], ["C", 0.0, 0.0, 0.4168], ["C", 0.1667, 0.3333, 0.4168], ["C", 0.3333, 0.6667, 0.4168], ["C", 0.3333, 0.1667, 0.4168], ["C", 0.5, 0.5, 0.4168], ["C", 0.6667, 0.8333, 0.4168], ["C", 0.5, 1.0, 0.4168], ["C", 0.6667, 0.3333, 0.4168], ["C", 0.8333, 0.6667, 0.4168], ["C", 0.8333, 0.1667, 0.4168], ["Si", 1.0, 0.5, 0.3758], ["Si", 0.1667, 0.8333, 0.3758], ["Si", 0.0, 0.0, 0.3758], ["Si", 0.1667, 0.3333, 0.3758], ["Si", 0.3333, 0.6667, 0.3758], ["Si", 0.3333, 0.1667, 0.3758], ["Si", 0.5, 0.5, 0.3758], ["Si", 0.6667, 0.8333, 0.3758], ["Si", 0.5, 1.0, 0.3758], ["Si", 0.6667, 0.3333, 0.3758], ["Si", 0.8333, 0.6667, 0.3758], ["Si", 0.8333, 0.1667, 0.3758], ["C", 0.1667, 0.6667, 0.3621], ["C", 0.3333, 0.0, 0.3621], ["C", 0.1667, 0.1667, 0.3621], ["C", 0.3333, 0.5, 0.3621], ["C", 0.5, 0.8333, 0.3621], ["C", 0.5, 0.3333, 0.3621], ["C", 0.6667, 0.6667, 0.3621], ["C", 0.8333, 0.0, 0.3621], ["C", 0.6667, 0.1667, 0.3621], ["C", 0.8333, 0.5, 0.3621], ["C", 0.0, 0.8333, 0.3621], ["C", 0.0, 0.3333, 0.3621], ["H", 0.1667, 0.6667, 0.3389], ["H", 0.3333, 0.0, 0.3389], ["H", 0.1667, 0.1667, 0.3389], ["H", 0.3333, 0.5, 0.3389], ["H", 0.5, 0.8333, 0.3389], ["H", 0.5, 0.3333, 0.3389], ["H", 0.6667, 0.6667, 0.3389], ["H", 0.8333, 0.0, 0.3389], ["H", 0.6667, 0.1667, 0.3389], ["H", 0.8333, 0.5, 0.3389], ["H", 0.0, 0.8333, 0.3389], ["H", 0.0, 0.3333, 0.3389], ["Si", 0.0041, 0.5044, 0.998], ["Si", 0.1656, 0.832, 0.9997], ["Si", 0.0052, 0.005, 0.9996], ["Si", 0.1685, 0.3349, 0.9992], ["Si", 0.3368, 0.671, 0.0007], ["Si", 0.3358, 0.1725, 0.9986], ["Si", 0.505, 0.5041, 1.0], ["Si", 0.6665, 0.836, 0.9995], ["Si", 0.499, 0.9994, 0.0015], ["Si", 0.6656, 0.3346, 0.0001], ["Si", 0.8336, 0.6723, 0.0001], ["Si", 0.8351, 0.1708, 0.999], ["C", 0.1683, 0.6676, 0.0135], ["C", 0.3323, 0.0017, 0.0127], ["C", 0.1697, 0.1702, 0.0137], ["C", 0.3364, 0.5029, 0.0128], ["C", 0.502, 0.8356, 0.0145], ["C", 0.5019, 0.3368, 0.0138], ["C", 0.6681, 0.6709, 0.0138], ["C", 0.8349, 0.003, 0.0124], ["C", 0.6669, 0.1685, 0.0137], ["C", 0.8351, 0.5031, 0.0118], ["C", 0.0012, 0.8354, 0.0139], ["C", 0.0015, 0.3371, 0.0126], ["Si", 0.1666, 0.6665, 0.0544], ["Si", 0.3327, 0.0005, 0.0541], ["Si", 0.1673, 0.1672, 0.0543], ["Si", 0.3338, 0.5002, 0.0542], ["Si", 0.5005, 0.8336, 0.055], ["Si", 0.5001, 0.3338, 0.0545], ["Si", 0.667, 0.6675, 0.0546], ["Si", 0.8336, 0.0006, 0.0539], ["Si", 0.6668, 0.1671, 0.0546], ["Si", 0.8339, 0.5006, 0.0539], ["Si", 0.0002, 0.8338, 0.0545], ["Si", 0.0002, 0.3341, 0.0539], ["C", 0.1667, 0.5, 0.0681], ["C", 0.3333, 0.8333, 0.0681], ["C", 0.1667, 1.0, 0.0681], ["C", 0.3333, 0.3333, 0.0681], ["C", 0.5, 0.6667, 0.0681], ["C", 0.5, 0.1667, 0.0681], ["C", 0.6667, 0.5, 0.0681], ["C", 0.8333, 0.8333, 0.0681], ["C", 0.6667, 1.0, 0.0681], ["C", 0.8333, 0.3333, 0.0681], ["C", 0.0, 0.6667, 0.0681], ["C", 0.0, 0.1667, 0.0681], ["Si", 0.1667, 0.5, 0.1092], ["Si", 0.3333, 0.8333, 0.1092], ["Si", 0.1667, 1.0, 0.1092], ["Si", 0.3333, 0.3333, 0.1092], ["Si", 0.5, 0.6667, 0.1092], ["Si", 0.5, 0.1667, 0.1092], ["Si", 0.6667, 0.5, 0.1092], ["Si", 0.8333, 0.8333, 0.1092], ["Si", 0.6667, 1.0, 0.1092], ["Si", 0.8333, 0.3333, 0.1092], ["Si", 0.0, 0.6667, 0.1092], ["Si", 0.0, 0.1667, 0.1092], ["C", 0.1667, 0.6667, 0.1228], ["C", 0.3333, 0.0, 0.1228], ["C", 0.1667, 0.1667, 0.1228], ["C", 0.3333, 0.5, 0.1228], ["C", 0.5, 0.8333, 0.1228], ["C", 0.5, 0.3333, 0.1228], ["C", 0.6667, 0.6667, 0.1228], ["C", 0.8333, 0.0, 0.1228], ["C", 0.6667, 0.1667, 0.1228], ["C", 0.8333, 0.5, 0.1228], ["C", 0.0, 0.8333, 0.1228], ["C", 0.0, 0.3333, 0.1228], ["Si", 0.1667, 0.6667, 0.1638], ["Si", 0.3333, 0.0, 0.1638], ["Si", 0.1667, 0.1667, 0.1638], ["Si", 0.3333, 0.5, 0.1638], ["Si", 0.5, 0.8333, 0.1638], ["Si", 0.5, 0.3333, 0.1638], ["Si", 0.6667, 0.6667, 0.1638], ["Si", 0.8333, 0.0, 0.1638], ["Si", 0.6667, 0.1667, 0.1638], ["Si", 0.8333, 0.5, 0.1638], ["Si", 0.0, 0.8333, 0.1638], ["Si", 0.0, 0.3333, 0.1638], ["C", 1.0, 0.5, 0.1773], ["C", 0.1667, 0.8333, 0.1773], ["C", 0.0, 0.0, 0.1773], ["C", 0.1667, 0.3333, 0.1773], ["C", 0.3333, 0.6667, 0.1773], ["C", 0.3333, 0.1667, 0.1773], ["C", 0.5, 0.5, 0.1773], ["C", 0.6667, 0.8333, 0.1773], ["C", 0.5, 1.0, 0.1773], ["C", 0.6667, 0.3333, 0.1773], ["C", 0.8333, 0.6667, 0.1773], ["C", 0.8333, 0.1667, 0.1773], ["Si", 1.0, 0.5, 0.2183], ["Si", 0.1667, 0.8333, 0.2183], ["Si", 0.0, 0.0, 0.2183], ["Si", 0.1667, 0.3333, 0.2183], ["Si", 0.3333, 0.6667, 0.2183], ["Si", 0.3333, 0.1667, 0.2183], ["Si", 0.5, 0.5, 0.2183], ["Si", 0.6667, 0.8333, 0.2183], ["Si", 0.5, 1.0, 0.2183], ["Si", 0.6667, 0.3333, 0.2183], ["Si", 0.8333, 0.6667, 0.2183], ["Si", 0.8333, 0.1667, 0.2183], ["C", 0.1667, 0.6667, 0.232], ["C", 0.3333, 0.0, 0.232], ["C", 0.1667, 0.1667, 0.232], ["C", 0.3333, 0.5, 0.232], ["C", 0.5, 0.8333, 0.232], ["C", 0.5, 0.3333, 0.232], ["C", 0.6667, 0.6667, 0.232], ["C", 0.8333, 0.0, 0.232], ["C", 0.6667, 0.1667, 0.232], ["C", 0.8333, 0.5, 0.232], ["C", 0.0, 0.8333, 0.232], ["C", 0.0, 0.3333, 0.232], ["H", 0.1667, 0.6667, 0.2552], ["H", 0.3333, 0.0, 0.2552], ["H", 0.1667, 0.1667, 0.2552], ["H", 0.3333, 0.5, 0.2552], ["H", 0.5, 0.8333, 0.2552], ["H", 0.5, 0.3333, 0.2552], ["H", 0.6667, 0.6667, 0.2552], ["H", 0.8333, 0.0, 0.2552], ["H", 0.6667, 0.1667, 0.2552], ["H", 0.8333, 0.5, 0.2552], ["H", 0.0, 0.8333, 0.2552], ["H", 0.0, 0.3333, 0.2552], ["O", 0.2219, 0.0192, 0.6789], ["O", 0.0982, 0.8265, 0.856], ["O", 0.8176, 0.1858, 0.6308], ["O", 0.5478, 0.1851, 0.6752], ["O", 0.7398, 0.2635, 0.867], ["Ga", 0.1125, 0.877, 0.7073], ["O", 0.1566, 0.3003, 0.7371], ["O", 0.5501, 0.8432, 0.7204], ["O", 0.825, 0.1771, 0.9637], ["O", 0.4849, 0.6439, 0.8525], ["O", 0.2088, 0.6312, 0.6768], ["O", 0.8338, 0.4303, 0.6801], ["O", 0.2171, 0.6424, 0.8353], ["O", 0.6086, 0.0327, 0.9148], ["O", 0.3262, 0.151, 0.6302], ["O", 0.1999, 0.3986, 0.7979], ["Nb", 0.5748, 0.148, 0.8867], ["Nb", 0.1605, 0.1461, 0.6605], ["Nb", 0.4641, 0.8202, 0.9346], ["O", 0.2236, 0.9328, 0.8044], ["O", 0.3477, 0.6919, 0.9652], ["O", 0.4357, 0.6018, 0.7926], ["O", 0.0165, 0.0045, 0.9646], ["Nb", 0.3394, 0.7515, 0.7062], ["O", 0.7297, 0.7703, 0.7475], ["Nb", 0.0871, 0.2082, 0.8635], ["O", 0.1381, 0.0459, 0.8877], ["O", 0.4228, 0.0534, 0.8614], ["Ga", 0.0059, 0.8477, 0.9477], ["O", 0.6424, 0.5576, 0.9117], ["Ga", 0.8244, 0.5692, 0.7008], ["O", 0.1892, 0.76, 0.727], ["O", 0.9922, 0.725, 0.6823], ["O", 0.0722, 0.9456, 0.7383], ["O", 0.3498, 0.1901, 0.9637], ["O", 0.8017, 0.6703, 0.6311], ["O", 0.5769, 0.4409, 0.8608], ["Ga", 0.9199, 0.9509, 0.7528], ["O", 0.6464, 0.8222, 0.9637], ["O", 0.3576, 0.5894, 0.7291], ["O", 0.8321, 0.6909, 0.9641], ["O", 0.0544, 0.233, 0.9012], ["O", 0.0224, 0.0246, 0.6305], ["Ga", 0.0807, 0.6694, 0.6541], ["Nb", 0.2685, 0.4839, 0.6594], ["O", 0.2085, 0.5302, 0.9175], ["O", 0.0307, 0.7664, 0.9134], ["O", 0.5203, 0.5134, 0.7492], ["O", 0.3055, 0.8018, 0.916], ["Nb", 0.6322, 0.6574, 0.7845], ["O", 0.9954, 0.0231, 0.7899], ["O", 0.5277, 0.5115, 0.9643], ["Nb", 0.5638, 0.6556, 0.7181], ["Nb", 0.4958, 0.5221, 0.8841], ["Nb", 0.0898, 0.7373, 0.8156], ["O", 0.0148, 0.5196, 0.962], ["O", 0.6746, 0.3409, 0.6279], ["Nb", 0.1045, 0.619, 0.9264], ["O", 0.0866, 0.3757, 0.6801], ["O", 0.8683, 0.6069, 0.7382], ["O", 0.7946, 0.1621, 0.6909], ["Ga", 0.681, 0.6967, 0.9398], ["O", 0.168, 0.3332, 0.9647], ["O", 0.1826, 0.8329, 0.6308], ["O", 0.9878, 0.4176, 0.7331], ["O", 0.0129, 0.3183, 0.8476], ["O", 0.5042, 0.525, 0.6302], ["O", 0.3932, 0.908, 0.6844], ["O", 0.177, 0.3275, 0.6288], ["O", 0.7304, 0.8238, 0.6869], ["Ga", 0.4859, 0.344, 0.942], ["O", 0.2821, 0.4002, 0.861], ["Ga", 0.3843, 0.0363, 0.6556], ["O", 0.9999, 0.5151, 0.6297], ["O", 0.6643, 0.531, 0.8047], ["Ga", 0.2413, 0.02, 0.8565], ["Ga", 0.8862, 0.8954, 0.8216], ["O", 0.0287, 0.1139, 0.6876], ["Nb", 0.9601, 0.8581, 0.8855], ["O", 0.3204, 0.2476, 0.7749], ["Ga", 0.7298, 0.9801, 0.7046], ["Nb", 0.3091, 0.5413, 0.8303], ["Nb", 0.7269, 0.2596, 0.6599], ["Ga", 0.6611, 0.1613, 0.949], ["O", 0.6519, 0.3204, 0.9639], ["O", 0.7092, 0.8285, 0.8044], ["O", 0.8644, 0.0697, 0.7347], ["Nb", 0.9922, 0.2705, 0.7133], ["O", 0.6513, 0.5651, 0.6916], ["O", 0.3069, 0.3386, 0.6739], ["O", 0.5009, 0.0105, 0.6292], ["O", 0.1483, 0.8149, 0.9643], ["O", 0.4616, 0.6375, 0.6779], ["O", 0.3675, 0.3763, 0.9136], ["Ga", 0.9283, 0.4167, 0.8632], ["Nb", 0.6567, 0.6827, 0.6539], ["O", 0.9684, 0.5051, 0.8988], ["O", 0.2098, 0.1483, 0.8348], ["Ga", 0.0237, 0.5949, 0.7478], ["O", 0.6618, 0.8257, 0.6293], ["O", 0.5216, 0.7126, 0.9127], ["Nb", 0.3018, 0.4038, 0.7643], ["O", 0.9122, 0.5394, 0.8377], ["O", 0.0954, 0.6319, 0.7837], ["O", 0.8122, 0.7381, 0.8574], ["O", 0.9324, 0.0098, 0.8543], ["O", 0.9322, 0.7577, 0.8056], ["Ga", 0.1924, 0.0866, 0.796], ["O", 0.8453, 0.8494, 0.9166], ["Ga", 0.1924, 0.3552, 0.927], ["O", 0.3124, 0.6249, 0.628], ["O", 0.5412, 0.2493, 0.914], ["O", 0.5065, 0.9935, 0.9654], ["Ga", 0.7503, 0.5568, 0.8407]]}, "structure_after_r2scan": {"lattice_angstrom": [[9.228, 5.328, 0.0], [-9.228, 5.328, 0.0], [0.0, 0.0, 46.126]], "sites_fractional": [["Si", 0.999, 0.5019, 0.5944], ["Si", 0.1697, 0.8321, 0.5951], ["Si", 0.0018, 0.0026, 0.5951], ["Si", 0.1657, 0.3303, 0.5929], ["Si", 0.3287, 0.6589, 0.5935], ["Si", 0.332, 0.1627, 0.5946], ["Si", 0.4981, 0.5003, 0.5936], ["Si", 0.6648, 0.8336, 0.5936], ["Si", 0.4995, 0.001, 0.5943], ["Si", 0.666, 0.3331, 0.593], ["Si", 0.8279, 0.6653, 0.5945], ["Si", 0.829, 0.1692, 0.5957], ["C", 0.166, 0.6661, 0.5803], ["C", 0.3321, 0.9983, 0.5805], ["C", 0.1669, 0.1651, 0.5802], ["C", 0.3319, 0.4963, 0.5795], ["C", 0.4969, 0.831, 0.5814], ["C", 0.4976, 0.3326, 0.5813], ["C", 0.6647, 0.667, 0.58], ["C", 0.8331, 0.0018, 0.5821], ["C", 0.6651, 0.1662, 0.5798], ["C", 0.8323, 0.5018, 0.5806], ["C", 0.9994, 0.8323, 0.5826], ["C", 0.9988, 0.3335, 0.5814], ["Si", 0.1666, 0.6667, 0.5396], ["Si", 0.333, 0.9995, 0.5397], ["Si", 0.1669, 0.1662, 0.5395], ["Si", 0.3331, 0.4991, 0.5391], ["Si", 0.4992, 0.8328, 0.5399], ["Si", 0.499, 0.3329, 0.5398], ["Si", 0.6663, 0.6665, 0.5393], ["Si", 0.8334, 0.0007, 0.5402], ["Si", 0.6665, 0.1664, 0.5395], ["Si", 0.8334, 0.5007, 0.5396], ["Si", 0.9999, 0.833, 0.5403], ["Si", 0.9994, 0.3333, 0.54], ["C", 0.1667, 0.5, 0.526], ["C", 0.3333, 0.8333, 0.526], ["C", 0.1667, 1.0, 0.526], ["C", 0.3333, 0.3333, 0.526], ["C", 0.5, 0.6667, 0.526], ["C", 0.5, 0.1667, 0.526], ["C", 0.6667, 0.5, 0.526], ["C", 0.8333, 0.8333, 0.526], ["C", 0.6667, 1.0, 0.526], ["C", 0.8333, 0.3333, 0.526], ["C", 0.0, 0.6667, 0.526], ["C", 0.0, 0.1667, 0.526], ["Si", 0.1667, 0.5, 0.4849], ["Si", 0.3333, 0.8333, 0.4849], ["Si", 0.1667, 1.0, 0.4849], ["Si", 0.3333, 0.3333, 0.4849], ["Si", 0.5, 0.6667, 0.4849], ["Si", 0.5, 0.1667, 0.4849], ["Si", 0.6667, 0.5, 0.4849], ["Si", 0.8333, 0.8333, 0.4849], ["Si", 0.6667, 1.0, 0.4849], ["Si", 0.8333, 0.3333, 0.4849], ["Si", 0.0, 0.6667, 0.4849], ["Si", 0.0, 0.1667, 0.4849], ["C", 0.1667, 0.6667, 0.4713], ["C", 0.3333, 0.0, 0.4713], ["C", 0.1667, 0.1667, 0.4713], ["C", 0.3333, 0.5, 0.4713], ["C", 0.5, 0.8333, 0.4713], ["C", 0.5, 0.3333, 0.4713], ["C", 0.6667, 0.6667, 0.4713], ["C", 0.8333, 0.0, 0.4713], ["C", 0.6667, 0.1667, 0.4713], ["C", 0.8333, 0.5, 0.4713], ["C", 0.0, 0.8333, 0.4713], ["C", 0.0, 0.3333, 0.4713], ["Si", 0.1667, 0.6667, 0.4303], ["Si", 0.3333, 0.0, 0.4303], ["Si", 0.1667, 0.1667, 0.4303], ["Si", 0.3333, 0.5, 0.4303], ["Si", 0.5, 0.8333, 0.4303], ["Si", 0.5, 0.3333, 0.4303], ["Si", 0.6667, 0.6667, 0.4303], ["Si", 0.8333, 0.0, 0.4303], ["Si", 0.6667, 0.1667, 0.4303], ["Si", 0.8333, 0.5, 0.4303], ["Si", 0.0, 0.8333, 0.4303], ["Si", 0.0, 0.3333, 0.4303], ["C", 1.0, 0.5, 0.4168], ["C", 0.1667, 0.8333, 0.4168], ["C", 0.0, 0.0, 0.4168], ["C", 0.1667, 0.3333, 0.4168], ["C", 0.3333, 0.6667, 0.4168], ["C", 0.3333, 0.1667, 0.4168], ["C", 0.5, 0.5, 0.4168], ["C", 0.6667, 0.8333, 0.4168], ["C", 0.5, 1.0, 0.4168], ["C", 0.6667, 0.3333, 0.4168], ["C", 0.8333, 0.6667, 0.4168], ["C", 0.8333, 0.1667, 0.4168], ["Si", 1.0, 0.5, 0.3758], ["Si", 0.1667, 0.8333, 0.3758], ["Si", 0.0, 0.0, 0.3758], ["Si", 0.1667, 0.3333, 0.3758], ["Si", 0.3333, 0.6667, 0.3758], ["Si", 0.3333, 0.1667, 0.3758], ["Si", 0.5, 0.5, 0.3758], ["Si", 0.6667, 0.8333, 0.3758], ["Si", 0.5, 1.0, 0.3758], ["Si", 0.6667, 0.3333, 0.3758], ["Si", 0.8333, 0.6667, 0.3758], ["Si", 0.8333, 0.1667, 0.3758], ["C", 0.1667, 0.6667, 0.3621], ["C", 0.3333, 0.0, 0.3621], ["C", 0.1667, 0.1667, 0.3621], ["C", 0.3333, 0.5, 0.3621], ["C", 0.5, 0.8333, 0.3621], ["C", 0.5, 0.3333, 0.3621], ["C", 0.6667, 0.6667, 0.3621], ["C", 0.8333, 0.0, 0.3621], ["C", 0.6667, 0.1667, 0.3621], ["C", 0.8333, 0.5, 0.3621], ["C", 0.0, 0.8333, 0.3621], ["C", 0.0, 0.3333, 0.3621], ["H", 0.1667, 0.6667, 0.3389], ["H", 0.3333, 0.0, 0.3389], ["H", 0.1667, 0.1667, 0.3389], ["H", 0.3333, 0.5, 0.3389], ["H", 0.5, 0.8333, 0.3389], ["H", 0.5, 0.3333, 0.3389], ["H", 0.6667, 0.6667, 0.3389], ["H", 0.8333, 0.0, 0.3389], ["H", 0.6667, 0.1667, 0.3389], ["H", 0.8333, 0.5, 0.3389], ["H", 0.0, 0.8333, 0.3389], ["H", 0.0, 0.3333, 0.3389], ["Si", 0.0044, 0.5011, 0.999], ["Si", 0.1668, 0.831, 0.0004], ["Si", 0.0044, 0.001, 0.9991], ["Si", 0.1665, 0.3297, 0.9997], ["Si", 0.3345, 0.6667, 0.0008], ["Si", 0.3378, 0.1703, 0.9986], ["Si", 0.5026, 0.501, 0.0009], ["Si", 0.6656, 0.8312, 0.9991], ["Si", 0.499, 0.9955, 0.0001], ["Si", 0.6659, 0.3353, 0.0016], ["Si", 0.8327, 0.6677, 0.0012], ["Si", 0.8337, 0.1685, 0.9984], ["C", 0.1681, 0.6656, 0.0138], ["C", 0.3344, 0.0, 0.0125], ["C", 0.1694, 0.166, 0.0134], ["C", 0.3337, 0.4992, 0.0131], ["C", 0.5014, 0.8325, 0.0138], ["C", 0.501, 0.335, 0.0146], ["C", 0.6673, 0.6681, 0.0142], ["C", 0.8341, 0.0005, 0.0116], ["C", 0.6657, 0.1659, 0.0132], ["C", 0.8363, 0.5011, 0.0129], ["C", 0.0006, 0.8329, 0.0141], ["C", 0.0004, 0.3332, 0.0128], ["Si", 0.1666, 0.666, 0.0546], ["Si", 0.3334, 0.0002, 0.054], ["Si", 0.1673, 0.1662, 0.0542], ["Si", 0.3332, 0.4996, 0.0543], ["Si", 0.5004, 0.8333, 0.0547], ["Si", 0.4996, 0.3333, 0.0549], ["Si", 0.6668, 0.6673, 0.0548], ["Si", 0.8334, 0.0001, 0.0536], ["Si", 0.6662, 0.1661, 0.0544], ["Si", 0.8343, 0.5003, 0.0544], ["Si", 0.0002, 0.8335, 0.0546], ["Si", 0.9998, 0.3332, 0.054], ["C", 0.1667, 0.5, 0.0681], ["C", 0.3333, 0.8333, 0.0681], ["C", 0.1667, 1.0, 0.0681], ["C", 0.3333, 0.3333, 0.0681], ["C", 0.5, 0.6667, 0.0681], ["C", 0.5, 0.1667, 0.0681], ["C", 0.6667, 0.5, 0.0681], ["C", 0.8333, 0.8333, 0.0681], ["C", 0.6667, 1.0, 0.0681], ["C", 0.8333, 0.3333, 0.0681], ["C", 0.0, 0.6667, 0.0681], ["C", 0.0, 0.1667, 0.0681], ["Si", 0.1667, 0.5, 0.1092], ["Si", 0.3333, 0.8333, 0.1092], ["Si", 0.1667, 1.0, 0.1092], ["Si", 0.3333, 0.3333, 0.1092], ["Si", 0.5, 0.6667, 0.1092], ["Si", 0.5, 0.1667, 0.1092], ["Si", 0.6667, 0.5, 0.1092], ["Si", 0.8333, 0.8333, 0.1092], ["Si", 0.6667, 1.0, 0.1092], ["Si", 0.8333, 0.3333, 0.1092], ["Si", 0.0, 0.6667, 0.1092], ["Si", 0.0, 0.1667, 0.1092], ["C", 0.1667, 0.6667, 0.1228], ["C", 0.3333, 0.0, 0.1228], ["C", 0.1667, 0.1667, 0.1228], ["C", 0.3333, 0.5, 0.1228], ["C", 0.5, 0.8333, 0.1228], ["C", 0.5, 0.3333, 0.1228], ["C", 0.6667, 0.6667, 0.1228], ["C", 0.8333, 0.0, 0.1228], ["C", 0.6667, 0.1667, 0.1228], ["C", 0.8333, 0.5, 0.1228], ["C", 0.0, 0.8333, 0.1228], ["C", 0.0, 0.3333, 0.1228], ["Si", 0.1667, 0.6667, 0.1638], ["Si", 0.3333, 0.0, 0.1638], ["Si", 0.1667, 0.1667, 0.1638], ["Si", 0.3333, 0.5, 0.1638], ["Si", 0.5, 0.8333, 0.1638], ["Si", 0.5, 0.3333, 0.1638], ["Si", 0.6667, 0.6667, 0.1638], ["Si", 0.8333, 0.0, 0.1638], ["Si", 0.6667, 0.1667, 0.1638], ["Si", 0.8333, 0.5, 0.1638], ["Si", 0.0, 0.8333, 0.1638], ["Si", 0.0, 0.3333, 0.1638], ["C", 1.0, 0.5, 0.1773], ["C", 0.1667, 0.8333, 0.1773], ["C", 0.0, 0.0, 0.1773], ["C", 0.1667, 0.3333, 0.1773], ["C", 0.3333, 0.6667, 0.1773], ["C", 0.3333, 0.1667, 0.1773], ["C", 0.5, 0.5, 0.1773], ["C", 0.6667, 0.8333, 0.1773], ["C", 0.5, 1.0, 0.1773], ["C", 0.6667, 0.3333, 0.1773], ["C", 0.8333, 0.6667, 0.1773], ["C", 0.8333, 0.1667, 0.1773], ["Si", 1.0, 0.5, 0.2183], ["Si", 0.1667, 0.8333, 0.2183], ["Si", 0.0, 0.0, 0.2183], ["Si", 0.1667, 0.3333, 0.2183], ["Si", 0.3333, 0.6667, 0.2183], ["Si", 0.3333, 0.1667, 0.2183], ["Si", 0.5, 0.5, 0.2183], ["Si", 0.6667, 0.8333, 0.2183], ["Si", 0.5, 1.0, 0.2183], ["Si", 0.6667, 0.3333, 0.2183], ["Si", 0.8333, 0.6667, 0.2183], ["Si", 0.8333, 0.1667, 0.2183], ["C", 0.1667, 0.6667, 0.232], ["C", 0.3333, 0.0, 0.232], ["C", 0.1667, 0.1667, 0.232], ["C", 0.3333, 0.5, 0.232], ["C", 0.5, 0.8333, 0.232], ["C", 0.5, 0.3333, 0.232], ["C", 0.6667, 0.6667, 0.232], ["C", 0.8333, 0.0, 0.232], ["C", 0.6667, 0.1667, 0.232], ["C", 0.8333, 0.5, 0.232], ["C", 0.0, 0.8333, 0.232], ["C", 0.0, 0.3333, 0.232], ["H", 0.1667, 0.6667, 0.2552], ["H", 0.3333, 0.0, 0.2552], ["H", 0.1667, 0.1667, 0.2552], ["H", 0.3333, 0.5, 0.2552], ["H", 0.5, 0.8333, 0.2552], ["H", 0.5, 0.3333, 0.2552], ["H", 0.6667, 0.6667, 0.2552], ["H", 0.8333, 0.0, 0.2552], ["H", 0.6667, 0.1667, 0.2552], ["H", 0.8333, 0.5, 0.2552], ["H", 0.0, 0.8333, 0.2552], ["H", 0.0, 0.3333, 0.2552], ["O", 0.2192, 0.0119, 0.679], ["O", 0.1037, 0.7861, 0.858], ["O", 0.816, 0.1806, 0.6307], ["O", 0.542, 0.1756, 0.6752], ["O", 0.7532, 0.2246, 0.8665], ["Ga", 0.1081, 0.8685, 0.7066], ["O", 0.1512, 0.2829, 0.7366], ["O", 0.5448, 0.832, 0.7204], ["O", 0.8203, 0.1761, 0.9629], ["O", 0.4497, 0.6, 0.8554], ["O", 0.2013, 0.6221, 0.6769], ["O", 0.8287, 0.4181, 0.6798], ["O", 0.2078, 0.6096, 0.834], ["O", 0.597, 0.9721, 0.9084], ["O", 0.3239, 0.146, 0.6304], ["O", 0.1784, 0.3563, 0.7973], ["Nb", 0.5835, 0.1094, 0.8858], ["Nb", 0.1598, 0.1412, 0.6597], ["Nb", 0.4702, 0.7991, 0.9339], ["O", 0.2217, 0.9032, 0.8079], ["O", 0.3419, 0.6802, 0.965], ["O", 0.4201, 0.5423, 0.7967], ["O", 0.0134, 0.9929, 0.964], ["Nb", 0.3353, 0.7433, 0.7059], ["O", 0.7128, 0.7451, 0.7482], ["Nb", 0.0816, 0.1651, 0.8638], ["O", 0.1247, 0.009, 0.8842], ["O", 0.4229, 0.0436, 0.8625], ["Ga", 0.0027, 0.8306, 0.9491], ["O", 0.6289, 0.5109, 0.9157], ["Ga", 0.8169, 0.5569, 0.6999], ["O", 0.1841, 0.751, 0.7268], ["O", 0.9867, 0.7154, 0.6821], ["O", 0.0625, 0.9268, 0.7388], ["O", 0.3589, 0.1891, 0.9637], ["O", 0.8007, 0.6645, 0.631], ["O", 0.587, 0.4322, 0.862], ["Ga", 0.9018, 0.9231, 0.7517], ["O", 0.6437, 0.8092, 0.963], ["O", 0.3534, 0.5809, 0.7274], ["O", 0.829, 0.6779, 0.9651], ["O", 0.0488, 0.1907, 0.9016], ["O", 0.02, 0.02, 0.6305], ["Ga", 0.0781, 0.6645, 0.6535], ["Nb", 0.265, 0.479, 0.659], ["O", 0.2047, 0.4875, 0.9169], ["O", 0.0324, 0.7336, 0.9159], ["O", 0.5038, 0.4885, 0.7488], ["O", 0.304, 0.7649, 0.9151], ["Nb", 0.6155, 0.615, 0.7849], ["O", 0.9744, 0.981, 0.7892], ["O", 0.5212, 0.5061, 0.9654], ["Nb", 0.5541, 0.6413, 0.7179], ["Nb", 0.4808, 0.4867, 0.8851], ["Nb", 0.0812, 0.6956, 0.8168], ["O", 0.0168, 0.5099, 0.9628], ["O", 0.671, 0.3363, 0.628], ["Nb", 0.1126, 0.5876, 0.9269], ["O", 0.0818, 0.3652, 0.6798], ["O", 0.8607, 0.5895, 0.7375], ["O", 0.7892, 0.15, 0.6908], ["Ga", 0.6741, 0.6698, 0.9407], ["O", 0.159, 0.3208, 0.9652], ["O", 0.1851, 0.83, 0.631], ["O", 0.9813, 0.4001, 0.7325], ["O", 0.0568, 0.3305, 0.8492], ["O", 0.5023, 0.5196, 0.6299], ["O", 0.3912, 0.8986, 0.6837], ["O", 0.1752, 0.3222, 0.6289], ["O", 0.725, 0.8105, 0.6876], ["Ga", 0.5037, 0.3451, 0.9428], ["O", 0.2883, 0.3456, 0.8618], ["Ga", 0.3795, 0.0267, 0.6551], ["O", 0.9976, 0.5105, 0.6296], ["O", 0.667, 0.5004, 0.8042], ["Ga", 0.2397, 0.9796, 0.8507], ["Ga", 0.8693, 0.8647, 0.8226], ["O", 0.0286, 0.1044, 0.6876], ["Nb", 0.968, 0.8151, 0.8873], ["O", 0.302, 0.2034, 0.7746], ["Ga", 0.7219, 0.9674, 0.7042], ["Nb", 0.2736, 0.4819, 0.833], ["Nb", 0.7196, 0.2492, 0.659], ["Ga", 0.6584, 0.1704, 0.9499], ["O", 0.6572, 0.3312, 0.9656], ["O", 0.6892, 0.7821, 0.806], ["O", 0.8571, 0.0513, 0.7342], ["Nb", 0.986, 0.255, 0.7121], ["O", 0.643, 0.5527, 0.6913], ["O", 0.3037, 0.334, 0.6739], ["O", 0.5038, 0.0107, 0.6293], ["O", 0.1536, 0.8163, 0.9652], ["O", 0.4573, 0.6298, 0.6772], ["O", 0.3614, 0.3364, 0.9143], ["Ga", 0.9334, 0.3894, 0.8643], ["Nb", 0.6543, 0.6751, 0.6533], ["O", 0.97, 0.4793, 0.8993], ["O", 0.1899, 0.1043, 0.8328], ["Ga", 0.019, 0.5795, 0.7457], ["O", 0.6614, 0.8216, 0.6299], ["O", 0.5184, 0.6737, 0.914], ["Nb", 0.2897, 0.3636, 0.7653], ["O", 0.9095, 0.5091, 0.8384], ["O", 0.0863, 0.611, 0.7822], ["O", 0.8182, 0.7234, 0.8576], ["O", 0.9121, 0.0108, 0.8491], ["O", 0.9311, 0.732, 0.809], ["Ga", 0.1692, 0.0378, 0.794], ["O", 0.8472, 0.8161, 0.9164], ["Ga", 0.1856, 0.3111, 0.9281], ["O", 0.3087, 0.6203, 0.6282], ["O", 0.5745, 0.2128, 0.9173], ["O", 0.5123, 0.988, 0.9634], ["Ga", 0.7539, 0.5392, 0.8406]]}, "definitions": "The barrier for holes is the channel's valence edge less the insulator's, and that for electrons is the insulator's conduction edge less the channel's. By our own rule, the glass's valence edge passes over one filled level for every 20 anions, which in oxides usually puts it 0.2 to 0.7 eV under the highest, and with nitrogen can put it further. Its conduction edge passes over up to as many empty levels that are spread over fewer than ten atoms.", "run_times": ["r²SCAN and HSE06 on the channel's crystal (8 atoms): 8 s on 16 vCPUs (Intel Xeon).", "melt, quench and vibrations of the glass with PET-MAD, 6 runs (108 atoms): 2,127 to 2,762 s each on 4 vCPUs (AMD EPYC).", "r²SCAN relaxation of the glass in the DFT code, 6 runs (108 atoms): 172 to 820 s each on 16 vCPUs (AMD EPYC, Intel Xeon).", "levels of the glass in the DFT code, once with HSE06 and twice with dielectric-dependent PBE0, 6 runs (108 atoms): 312 to 695 s each on 16 vCPUs (AMD EPYC, Intel Xeon).", "melt and quench of the insulator on the channel with PET-MAD, 10 runs (282 atoms): 918 to 2,003 s each on 16 vCPUs (AMD EPYC, Intel Xeon).", "r²SCAN relaxation of the stack in the DFT code, 10 runs (378 atoms): 233 to 570 s each on 16 vCPUs (AMD EPYC, Intel Xeon)."]}